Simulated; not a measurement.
{"formula": "CeRhAs", "space_group": "Pnma", "property": "stiffness", "units": {"bulk modulus": "GPa", "isotropic shear modulus": "GPa", "isotropic Young's modulus": "GPa", "elastic constant C₁₁": "GPa", "elastic constant C₁₂": "GPa", "elastic constant C₁₃": "GPa", "elastic constant C₃₃": "GPa", "elastic constant C₄₄": "GPa", "elastic constant C₆₆": "GPa"}, "notes": ["The starting structure is a measured one from the Crystallography Open Database, with 12 atoms in the primitive cell.", "Each ground state has the lowest of a few collinear magnetic orders, which needn't be the real crystal's.", "A method without structure_from relaxed the crystal itself. Its time sums all of its runs on this crystal, with any search of magnetic orders. A method with structure_from starts from that ground state, whose runs its time leaves out, and so does one with relaxed_again_from, which then relaxes the crystal by its own method. Runs on elements and free atoms, which many crystals share, are mostly left out too. Machines differ, so like runs' times can differ severalfold. K-points are counted before symmetry."], "notes_on_several_methods": [{"methods": ["r²SCAN in our DFT code, on the structure from r²SCAN", "r²SCAN+D4", "r²SCAN+D4, Hill's mean", "r²SCAN+D4, Reuss's bound, as under hydrostatic pressure", "r²SCAN, Hill's mean in our DFT code, on the structure from r²SCAN", "r²SCAN, Reuss's bound, as under hydrostatic pressure in our DFT code, on the structure from r²SCAN"], "note": "A shear can turn the partly filled f orbitals, and so soften the crystal far more here than it really does, or even make it seem unstable."}], "calculated": {"the local density approximation": [{"method": "LDA", "program": "our DFT code", "structure_from": "LDA", "calculation": "small strains", "values": {"isotropic shear modulus": 36.7, "isotropic Young's modulus": 99.1, "isotropic Poisson's ratio": 0.35, "elastic constant C₁₁": 88.7, "elastic constant C₁₂": 77.7, "elastic constant C₁₃": 107, "elastic constant C₃₃": 241, "elastic constant C₄₄": 43.7, "elastic constant C₆₆": 47.1}, "details": {"elastic constant C₁₁": "with a, b and c as the axes of 7.29, 4.31 and 7.20 Å", "elastic constant C₁₂": "with a, b and c as the axes of 7.29, 4.31 and 7.20 Å", "elastic constant C₁₃": "with a, b and c as the axes of 7.29, 4.31 and 7.20 Å", "elastic constant C₃₃": "with a, b and c as the axes of 7.29, 4.31 and 7.20 Å", "elastic constant C₄₄": "with a, b and c as the axes of 7.29, 4.31 and 7.20 Å", "elastic constant C₆₆": "with a, b and c as the axes of 7.29, 4.31 and 7.20 Å"}, "vCPU_hours": 10, "longest_run": "Our DFT code, LDA relaxation in a fixed cell for the elastic constants (12 atoms, 1,600 k-points, 6 steps): 9.3 min on 16 vCPUs (Intel Xeon)", "time_is_shared_with": ["LDA, Hill's mean", "LDA, Reuss's bound, as under hydrostatic pressure"]}, {"method": "LDA, Hill's mean", "program": "our DFT code", "structure_from": "LDA", "calculation": "small strains", "values": {"bulk modulus": 110}, "vCPU_hours": 10, "longest_run": "Our DFT code, LDA relaxation in a fixed cell for the elastic constants (12 atoms, 1,600 k-points, 6 steps): 9.3 min on 16 vCPUs (Intel Xeon)", "time_is_shared_with": ["LDA, Reuss's bound, as under hydrostatic pressure", "LDA"]}, {"method": "LDA, Reuss's bound, as under hydrostatic pressure", "program": "our DFT code", "structure_from": "LDA", "calculation": "small strains", "values": {"bulk modulus": 81.3}, "vCPU_hours": 10, "longest_run": "Our DFT code, LDA relaxation in a fixed cell for the elastic constants (12 atoms, 1,600 k-points, 6 steps): 9.3 min on 16 vCPUs (Intel Xeon)", "time_is_shared_with": ["LDA, Hill's mean", "LDA"]}], "GGAs": [{"method": "AM05", "program": "VASP 6.6.1", "structure_from": "AM05", "calculation": "small strains", "values": {"isotropic shear modulus": 38.8, "isotropic Young's modulus": 104, "isotropic Poisson's ratio": 0.337, "elastic constant C₁₁": 85.5, "elastic constant C₁₂": 77.2, "elastic constant C₁₃": 107, "elastic constant C₃₃": 230, "elastic constant C₄₄": 53.5, "elastic constant C₆₆": 48.1}, "details": {"elastic constant C₁₁": "with a, b and c as the axes of 7.10, 4.33 and 7.36 Å", "elastic constant C₁₂": "with a, b and c as the axes of 7.10, 4.33 and 7.36 Å", "elastic constant C₁₃": "with a, b and c as the axes of 7.10, 4.33 and 7.36 Å", "elastic constant C₃₃": "with a, b and c as the axes of 7.10, 4.33 and 7.36 Å", "elastic constant C₄₄": "with a, b and c as the axes of 7.10, 4.33 and 7.36 Å", "elastic constant C₆₆": "with a, b and c as the axes of 7.10, 4.33 and 7.36 Å"}}, {"method": "AM05, Hill's mean", "program": "VASP 6.6.1", "structure_from": "AM05", "calculation": "small strains", "values": {"bulk modulus": 106}}, {"method": "AM05, Reuss's bound, as under hydrostatic pressure", "program": "VASP 6.6.1", "structure_from": "AM05", "calculation": "small strains", "values": {"bulk modulus": 78.3}}, {"method": "BLYP", "program": "our DFT code", "structure_from": "BLYP", "calculation": "small strains", "values": {"isotropic shear modulus": 24.8, "isotropic Young's modulus": 67.8, "isotropic Poisson's ratio": 0.368, "elastic constant C₁₁": 104, "elastic constant C₁₂": 43.5, "elastic constant C₁₃": 64.7, "elastic constant C₃₃": 175, "elastic constant C₄₄": 21.5, "elastic constant C₆₆": 24.1}, "details": {"elastic constant C₁₁": "with a, b and c as the axes of 7.95, 4.57 and 7.24 Å", "elastic constant C₁₂": "with a, b and c as the axes of 7.95, 4.57 and 7.24 Å", "elastic constant C₁₃": "with a, b and c as the axes of 7.95, 4.57 and 7.24 Å", "elastic constant C₃₃": "with a, b and c as the axes of 7.95, 4.57 and 7.24 Å", "elastic constant C₄₄": "with a, b and c as the axes of 7.95, 4.57 and 7.24 Å", "elastic constant C₆₆": "with a, b and c as the axes of 7.95, 4.57 and 7.24 Å"}, "vCPU_hours": 12, "longest_run": "Our DFT code, BLYP relaxation in a fixed cell for the elastic constants (12 atoms, 1,350 k-points, 7 steps): 9.7 min on 16 vCPUs (Intel Xeon)", "time_is_shared_with": ["BLYP, Hill's mean", "BLYP, Reuss's bound, as under hydrostatic pressure"]}, {"method": "BLYP, Hill's mean", "program": "our DFT code", "structure_from": "BLYP", "calculation": "small strains", "values": {"bulk modulus": 85.5}, "vCPU_hours": 12, "longest_run": "Our DFT code, BLYP relaxation in a fixed cell for the elastic constants (12 atoms, 1,350 k-points, 7 steps): 9.7 min on 16 vCPUs (Intel Xeon)", "time_is_shared_with": ["BLYP, Reuss's bound, as under hydrostatic pressure", "BLYP"]}, {"method": "BLYP, Reuss's bound, as under hydrostatic pressure", "program": "our DFT code", "structure_from": "BLYP", "calculation": "small strains", "values": {"bulk modulus": 77.5}, "vCPU_hours": 12, "longest_run": "Our DFT code, BLYP relaxation in a fixed cell for the elastic constants (12 atoms, 1,350 k-points, 7 steps): 9.7 min on 16 vCPUs (Intel Xeon)", "time_is_shared_with": ["BLYP, Hill's mean", "BLYP"]}, {"method": "PBE", "program": "our DFT code", "structure_from": "PBE", "calculation": "small strains", "values": {"isotropic shear modulus": 31.1, "isotropic Young's modulus": 84.7, "isotropic Poisson's ratio": 0.363, "elastic constant C₁₁": 103, "elastic constant C₁₂": 59.2, "elastic constant C₁₃": 78.1, "elastic constant C₃₃": 199, "elastic constant C₄₄": 29.5, "elastic constant C₆₆": 36.5}, "details": {"elastic constant C₁₁": "with a, b and c as the axes of 7.59, 4.40 and 7.29 Å", "elastic constant C₁₂": "with a, b and c as the axes of 7.59, 4.40 and 7.29 Å", "elastic constant C₁₃": "with a, b and c as the axes of 7.59, 4.40 and 7.29 Å", "elastic constant C₃₃": "with a, b and c as the axes of 7.59, 4.40 and 7.29 Å", "elastic constant C₄₄": "with a, b and c as the axes of 7.59, 4.40 and 7.29 Å", "elastic constant C₆₆": "with a, b and c as the axes of 7.59, 4.40 and 7.29 Å"}, "vCPU_hours": 8.5, "longest_run": "Our DFT code, PBE relaxation in a fixed cell for the elastic constants (12 atoms, 1,440 k-points, 6 steps): 8.8 min on 16 vCPUs (Intel Xeon)", "time_is_shared_with": ["PBE, Hill's mean", "PBE, Reuss's bound, as under hydrostatic pressure"]}, {"method": "PBE, Hill's mean", "program": "our DFT code", "structure_from": "PBE", "calculation": "small strains", "values": {"bulk modulus": 103}, "vCPU_hours": 8.5, "longest_run": "Our DFT code, PBE relaxation in a fixed cell for the elastic constants (12 atoms, 1,440 k-points, 6 steps): 8.8 min on 16 vCPUs (Intel Xeon)", "time_is_shared_with": ["PBE, Reuss's bound, as under hydrostatic pressure", "PBE"]}, {"method": "PBE, Reuss's bound, as under hydrostatic pressure", "program": "our DFT code", "structure_from": "PBE", "calculation": "small strains", "values": {"bulk modulus": 90.2}, "vCPU_hours": 8.5, "longest_run": "Our DFT code, PBE relaxation in a fixed cell for the elastic constants (12 atoms, 1,440 k-points, 6 steps): 8.8 min on 16 vCPUs (Intel Xeon)", "time_is_shared_with": ["PBE, Hill's mean", "PBE"]}, {"method": "PBEsol", "program": "our DFT code", "structure_from": "PBEsol", "calculation": "small strains", "values": {"isotropic shear modulus": 34.3, "isotropic Young's modulus": 92.4, "isotropic Poisson's ratio": 0.347, "elastic constant C₁₁": 77.8, "elastic constant C₁₂": 73.1, "elastic constant C₁₃": 101, "elastic constant C₃₃": 228, "elastic constant C₄₄": 42.8, "elastic constant C₆₆": 45.0}, "details": {"elastic constant C₁₁": "with a, b and c as the axes of 7.33, 4.34 and 7.26 Å", "elastic constant C₁₂": "with a, b and c as the axes of 7.33, 4.34 and 7.26 Å", "elastic constant C₁₃": "with a, b and c as the axes of 7.33, 4.34 and 7.26 Å", "elastic constant C₃₃": "with a, b and c as the axes of 7.33, 4.34 and 7.26 Å", "elastic constant C₄₄": "with a, b and c as the axes of 7.33, 4.34 and 7.26 Å", "elastic constant C₆₆": "with a, b and c as the axes of 7.33, 4.34 and 7.26 Å"}, "vCPU_hours": 12, "longest_run": "Our DFT code, PBEsol relaxation in a fixed cell for the elastic constants (12 atoms, 1,600 k-points, 6 steps): 11 min on 16 vCPUs (Intel Xeon)", "time_is_shared_with": ["PBEsol, Hill's mean", "PBEsol, Reuss's bound, as under hydrostatic pressure"]}, {"method": "PBEsol, Hill's mean", "program": "our DFT code", "structure_from": "PBEsol", "calculation": "small strains", "values": {"bulk modulus": 100}, "vCPU_hours": 12, "longest_run": "Our DFT code, PBEsol relaxation in a fixed cell for the elastic constants (12 atoms, 1,600 k-points, 6 steps): 11 min on 16 vCPUs (Intel Xeon)", "time_is_shared_with": ["PBEsol, Reuss's bound, as under hydrostatic pressure", "PBEsol"]}, {"method": "PBEsol, Reuss's bound, as under hydrostatic pressure", "program": "our DFT code", "structure_from": "PBEsol", "calculation": "small strains", "values": {"bulk modulus": 69.5}, "vCPU_hours": 12, "longest_run": "Our DFT code, PBEsol relaxation in a fixed cell for the elastic constants (12 atoms, 1,600 k-points, 6 steps): 11 min on 16 vCPUs (Intel Xeon)", "time_is_shared_with": ["PBEsol, Hill's mean", "PBEsol"]}, {"method": "revPBE", "program": "our DFT code", "structure_from": "revPBE", "calculation": "small strains", "values": {"isotropic shear modulus": 29.0, "isotropic Young's modulus": 79.2, "isotropic Poisson's ratio": 0.365, "elastic constant C₁₁": 103, "elastic constant C₁₂": 53.5, "elastic constant C₁₃": 72.3, "elastic constant C₃₃": 189, "elastic constant C₄₄": 26.6, "elastic constant C₆₆": 33.8}, "details": {"elastic constant C₁₁": "with a, b and c as the axes of 7.67, 4.42 and 7.30 Å", "elastic constant C₁₂": "with a, b and c as the axes of 7.67, 4.42 and 7.30 Å", "elastic constant C₁₃": "with a, b and c as the axes of 7.67, 4.42 and 7.30 Å", "elastic constant C₃₃": "with a, b and c as the axes of 7.67, 4.42 and 7.30 Å", "elastic constant C₄₄": "with a, b and c as the axes of 7.67, 4.42 and 7.30 Å", "elastic constant C₆₆": "with a, b and c as the axes of 7.67, 4.42 and 7.30 Å"}, "vCPU_hours": 7.8, "longest_run": "Our DFT code, revPBE relaxation in a fixed cell for the elastic constants (12 atoms, 1,350 k-points, 6 steps): 8.7 min on 16 vCPUs (Intel Xeon)", "time_is_shared_with": ["revPBE, Hill's mean", "revPBE, Reuss's bound, as under hydrostatic pressure"]}, {"method": "revPBE, Hill's mean", "program": "our DFT code", "structure_from": "revPBE", "calculation": "small strains", "values": {"bulk modulus": 98.0}, "vCPU_hours": 7.8, "longest_run": "Our DFT code, revPBE relaxation in a fixed cell for the elastic constants (12 atoms, 1,350 k-points, 6 steps): 8.7 min on 16 vCPUs (Intel Xeon)", "time_is_shared_with": ["revPBE, Reuss's bound, as under hydrostatic pressure", "revPBE"]}, {"method": "revPBE, Reuss's bound, as under hydrostatic pressure", "program": "our DFT code", "structure_from": "revPBE", "calculation": "small strains", "values": {"bulk modulus": 86.8}, "vCPU_hours": 7.8, "longest_run": "Our DFT code, revPBE relaxation in a fixed cell for the elastic constants (12 atoms, 1,350 k-points, 6 steps): 8.7 min on 16 vCPUs (Intel Xeon)", "time_is_shared_with": ["revPBE, Hill's mean", "revPBE"]}, {"method": "RPBE", "program": "our DFT code", "structure_from": "RPBE", "calculation": "small strains", "values": {"isotropic shear modulus": 28.2, "isotropic Young's modulus": 77.1, "isotropic Poisson's ratio": 0.366, "elastic constant C₁₁": 103, "elastic constant C₁₂": 51.7, "elastic constant C₁₃": 70.1, "elastic constant C₃₃": 185, "elastic constant C₄₄": 25.5, "elastic constant C₆₆": 32.8}, "details": {"elastic constant C₁₁": "with a, b and c as the axes of 7.70, 4.44 and 7.31 Å", "elastic constant C₁₂": "with a, b and c as the axes of 7.70, 4.44 and 7.31 Å", "elastic constant C₁₃": "with a, b and c as the axes of 7.70, 4.44 and 7.31 Å", "elastic constant C₃₃": "with a, b and c as the axes of 7.70, 4.44 and 7.31 Å", "elastic constant C₄₄": "with a, b and c as the axes of 7.70, 4.44 and 7.31 Å", "elastic constant C₆₆": "with a, b and c as the axes of 7.70, 4.44 and 7.31 Å"}, "vCPU_hours": 8.2, "longest_run": "Our DFT code, RPBE relaxation in a fixed cell for the elastic constants (12 atoms, 1,350 k-points, 6 steps): 9.4 min on 16 vCPUs (Intel Xeon)", "time_is_shared_with": ["RPBE, Hill's mean", "RPBE, Reuss's bound, as under hydrostatic pressure"]}, {"method": "RPBE, Hill's mean", "program": "our DFT code", "structure_from": "RPBE", "calculation": "small strains", "values": {"bulk modulus": 96.1}, "vCPU_hours": 8.2, "longest_run": "Our DFT code, RPBE relaxation in a fixed cell for the elastic constants (12 atoms, 1,350 k-points, 6 steps): 9.4 min on 16 vCPUs (Intel Xeon)", "time_is_shared_with": ["RPBE, Reuss's bound, as under hydrostatic pressure", "RPBE"]}, {"method": "RPBE, Reuss's bound, as under hydrostatic pressure", "program": "our DFT code", "structure_from": "RPBE", "calculation": "small strains", "values": {"bulk modulus": 85.5}, "vCPU_hours": 8.2, "longest_run": "Our DFT code, RPBE relaxation in a fixed cell for the elastic constants (12 atoms, 1,350 k-points, 6 steps): 9.4 min on 16 vCPUs (Intel Xeon)", "time_is_shared_with": ["RPBE, Hill's mean", "RPBE"]}], "GGAs with dispersion forces": [{"method": "optB86b-vdW", "program": "VASP 6.6.1", "structure_from": "optB86b-vdW", "calculation": "small strains", "values": {"isotropic shear modulus": 34.3, "isotropic Young's modulus": 93.0, "isotropic Poisson's ratio": 0.354, "elastic constant C₁₁": 92.3, "elastic constant C₁₂": 70.0, "elastic constant C₁₃": 86.3, "elastic constant C₃₃": 214, "elastic constant C₄₄": 34.2, "elastic constant C₆₆": 41.9}, "details": {"elastic constant C₁₁": "with a, b and c as the axes of 7.44, 4.36 and 7.30 Å", "elastic constant C₁₂": "with a, b and c as the axes of 7.44, 4.36 and 7.30 Å", "elastic constant C₁₃": "with a, b and c as the axes of 7.44, 4.36 and 7.30 Å", "elastic constant C₃₃": "with a, b and c as the axes of 7.44, 4.36 and 7.30 Å", "elastic constant C₄₄": "with a, b and c as the axes of 7.44, 4.36 and 7.30 Å", "elastic constant C₆₆": "with a, b and c as the axes of 7.44, 4.36 and 7.30 Å"}}, {"method": "optB86b-vdW, Hill's mean", "program": "VASP 6.6.1", "structure_from": "optB86b-vdW", "calculation": "small strains", "values": {"bulk modulus": 106}}, {"method": "optB86b-vdW, Reuss's bound, as under hydrostatic pressure", "program": "VASP 6.6.1", "structure_from": "optB86b-vdW", "calculation": "small strains", "values": {"bulk modulus": 88.2}}, {"method": "optB88-vdW", "program": "VASP 6.6.1", "structure_from": "optB88-vdW", "calculation": "small strains", "values": {"isotropic shear modulus": 30.3, "isotropic Young's modulus": 83.0, "isotropic Poisson's ratio": 0.369, "elastic constant C₁₁": 110, "elastic constant C₁₂": 61.0, "elastic constant C₁₃": 79.5, "elastic constant C₃₃": 200, "elastic constant C₄₄": 25.8, "elastic constant C₆₆": 36.4}, "details": {"elastic constant C₁₁": "with a, b and c as the axes of 7.59, 4.41 and 7.29 Å", "elastic constant C₁₂": "with a, b and c as the axes of 7.59, 4.41 and 7.29 Å", "elastic constant C₁₃": "with a, b and c as the axes of 7.59, 4.41 and 7.29 Å", "elastic constant C₃₃": "with a, b and c as the axes of 7.59, 4.41 and 7.29 Å", "elastic constant C₄₄": "with a, b and c as the axes of 7.59, 4.41 and 7.29 Å", "elastic constant C₆₆": "with a, b and c as the axes of 7.59, 4.41 and 7.29 Å"}}, {"method": "optB88-vdW, Hill's mean", "program": "VASP 6.6.1", "structure_from": "optB88-vdW", "calculation": "small strains", "values": {"bulk modulus": 106}}, {"method": "optB88-vdW, Reuss's bound, as under hydrostatic pressure", "program": "VASP 6.6.1", "structure_from": "optB88-vdW", "calculation": "small strains", "values": {"bulk modulus": 94.2}}, {"method": "PBE+D3", "program": "our DFT code", "structure_from": "PBE+D3", "calculation": "small strains", "values": {"isotropic shear modulus": 43.0, "isotropic Young's modulus": 115, "isotropic Poisson's ratio": 0.334, "elastic constant C₁₁": 103, "elastic constant C₁₂": 75.9, "elastic constant C₁₃": 100, "elastic constant C₃₃": 224, "elastic constant C₄₄": 53.8, "elastic constant C₆₆": 47.9}, "details": {"elastic constant C₁₁": "with a, b and c as the axes of 7.08, 4.35 and 7.41 Å", "elastic constant C₁₂": "with a, b and c as the axes of 7.08, 4.35 and 7.41 Å", "elastic constant C₁₃": "with a, b and c as the axes of 7.08, 4.35 and 7.41 Å", "elastic constant C₃₃": "with a, b and c as the axes of 7.08, 4.35 and 7.41 Å", "elastic constant C₄₄": "with a, b and c as the axes of 7.08, 4.35 and 7.41 Å", "elastic constant C₆₆": "with a, b and c as the axes of 7.08, 4.35 and 7.41 Å"}, "vCPU_hours": 9.0, "longest_run": "Our DFT code, PBE+D3 relaxation in a fixed cell for the elastic constants (12 atoms, 1,440 k-points, 6 steps): 8.9 min on 16 vCPUs (Intel Xeon)", "time_is_shared_with": ["PBE+D3, Hill's mean", "PBE+D3, Reuss's bound, as under hydrostatic pressure"]}, {"method": "PBE+D3, Hill's mean", "program": "our DFT code", "structure_from": "PBE+D3", "calculation": "small strains", "values": {"bulk modulus": 115}, "vCPU_hours": 9.0, "longest_run": "Our DFT code, PBE+D3 relaxation in a fixed cell for the elastic constants (12 atoms, 1,440 k-points, 6 steps): 8.9 min on 16 vCPUs (Intel Xeon)", "time_is_shared_with": ["PBE+D3, Reuss's bound, as under hydrostatic pressure", "PBE+D3"]}, {"method": "PBE+D3, Reuss's bound, as under hydrostatic pressure", "program": "our DFT code", "structure_from": "PBE+D3", "calculation": "small strains", "values": {"bulk modulus": 98.3}, "vCPU_hours": 9.0, "longest_run": "Our DFT code, PBE+D3 relaxation in a fixed cell for the elastic constants (12 atoms, 1,440 k-points, 6 steps): 8.9 min on 16 vCPUs (Intel Xeon)", "time_is_shared_with": ["PBE+D3, Hill's mean", "PBE+D3"]}, {"method": "rev-vdW-DF2", "program": "VASP 6.6.1", "structure_from": "rev-vdW-DF2", "calculation": "small strains", "values": {"isotropic shear modulus": 33.8, "isotropic Young's modulus": 91.6, "isotropic Poisson's ratio": 0.357, "elastic constant C₁₁": 96.4, "elastic constant C₁₂": 67.8, "elastic constant C₁₃": 84.1, "elastic constant C₃₃": 210, "elastic constant C₄₄": 32.5, "elastic constant C₆₆": 40.9}, "details": {"elastic constant C₁₁": "with a, b and c as the axes of 7.47, 4.37 and 7.30 Å", "elastic constant C₁₂": "with a, b and c as the axes of 7.47, 4.37 and 7.30 Å", "elastic constant C₁₃": "with a, b and c as the axes of 7.47, 4.37 and 7.30 Å", "elastic constant C₃₃": "with a, b and c as the axes of 7.47, 4.37 and 7.30 Å", "elastic constant C₄₄": "with a, b and c as the axes of 7.47, 4.37 and 7.30 Å", "elastic constant C₆₆": "with a, b and c as the axes of 7.47, 4.37 and 7.30 Å"}}, {"method": "rev-vdW-DF2, Hill's mean", "program": "VASP 6.6.1", "structure_from": "rev-vdW-DF2", "calculation": "small strains", "values": {"bulk modulus": 107}}, {"method": "rev-vdW-DF2, Reuss's bound, as under hydrostatic pressure", "program": "VASP 6.6.1", "structure_from": "rev-vdW-DF2", "calculation": "small strains", "values": {"bulk modulus": 90.5}}, {"method": "revPBE+D3", "program": "our DFT code", "structure_from": "revPBE+D3", "calculation": "small strains", "values": {"isotropic shear modulus": 51.7, "isotropic Young's modulus": 137, "isotropic Poisson's ratio": 0.327, "elastic constant C₁₁": 144, "elastic constant C₁₂": 80.9, "elastic constant C₁₃": 98.7, "elastic constant C₃₃": 231, "elastic constant C₄₄": 61.4, "elastic constant C₆₆": 52.5}, "details": {"elastic constant C₁₁": "with a, b and c as the axes of 6.95, 4.33 and 7.42 Å", "elastic constant C₁₂": "with a, b and c as the axes of 6.95, 4.33 and 7.42 Å", "elastic constant C₁₃": "with a, b and c as the axes of 6.95, 4.33 and 7.42 Å", "elastic constant C₃₃": "with a, b and c as the axes of 6.95, 4.33 and 7.42 Å", "elastic constant C₄₄": "with a, b and c as the axes of 6.95, 4.33 and 7.42 Å", "elastic constant C₆₆": "with a, b and c as the axes of 6.95, 4.33 and 7.42 Å"}, "vCPU_hours": 6.5, "longest_run": "Our DFT code, revPBE+D3 relaxation in a fixed cell for the elastic constants (12 atoms, 1,440 k-points, 6 steps): 5.6 min on 16 vCPUs (AMD EPYC)", "time_is_shared_with": ["revPBE+D3, Hill's mean", "revPBE+D3, Reuss's bound, as under hydrostatic pressure"]}, {"method": "revPBE+D3, Hill's mean", "program": "our DFT code", "structure_from": "revPBE+D3", "calculation": "small strains", "values": {"bulk modulus": 132}, "vCPU_hours": 6.5, "longest_run": "Our DFT code, revPBE+D3 relaxation in a fixed cell for the elastic constants (12 atoms, 1,440 k-points, 6 steps): 5.6 min on 16 vCPUs (AMD EPYC)", "time_is_shared_with": ["revPBE+D3, Reuss's bound, as under hydrostatic pressure", "revPBE+D3"]}, {"method": "revPBE+D3, Reuss's bound, as under hydrostatic pressure", "program": "our DFT code", "structure_from": "revPBE+D3", "calculation": "small strains", "values": {"bulk modulus": 124}, "vCPU_hours": 6.5, "longest_run": "Our DFT code, revPBE+D3 relaxation in a fixed cell for the elastic constants (12 atoms, 1,440 k-points, 6 steps): 5.6 min on 16 vCPUs (AMD EPYC)", "time_is_shared_with": ["revPBE+D3, Hill's mean", "revPBE+D3"]}, {"method": "vdW-DF-cx", "program": "VASP 6.6.1", "structure_from": "vdW-DF-cx", "calculation": "small strains", "values": {"isotropic shear modulus": 34.7, "isotropic Young's modulus": 93.2, "isotropic Poisson's ratio": 0.344, "elastic constant C₁₁": 75.3, "elastic constant C₁₂": 75.2, "elastic constant C₁₃": 96.9, "elastic constant C₃₃": 226, "elastic constant C₄₄": 41.7, "elastic constant C₆₆": 45.6}, "details": {"elastic constant C₁₁": "with a, b and c as the axes of 7.32, 4.34 and 7.30 Å", "elastic constant C₁₂": "with a, b and c as the axes of 7.32, 4.34 and 7.30 Å", "elastic constant C₁₃": "with a, b and c as the axes of 7.32, 4.34 and 7.30 Å", "elastic constant C₃₃": "with a, b and c as the axes of 7.32, 4.34 and 7.30 Å", "elastic constant C₄₄": "with a, b and c as the axes of 7.32, 4.34 and 7.30 Å", "elastic constant C₆₆": "with a, b and c as the axes of 7.32, 4.34 and 7.30 Å"}}, {"method": "vdW-DF-cx, Hill's mean", "program": "VASP 6.6.1", "structure_from": "vdW-DF-cx", "calculation": "small strains", "values": {"bulk modulus": 99.7}}, {"method": "vdW-DF-cx, Reuss's bound, as under hydrostatic pressure", "program": "VASP 6.6.1", "structure_from": "vdW-DF-cx", "calculation": "small strains", "values": {"bulk modulus": 69.6}}, {"method": "vdW-DF3-opt2", "program": "VASP 6.6.1", "structure_from": "vdW-DF3-opt2", "calculation": "small strains", "values": {"isotropic shear modulus": 34.2, "isotropic Young's modulus": 92.8, "isotropic Poisson's ratio": 0.356, "elastic constant C₁₁": 95.2, "elastic constant C₁₂": 69.1, "elastic constant C₁₃": 86.0, "elastic constant C₃₃": 213, "elastic constant C₄₄": 33.5, "elastic constant C₆₆": 41.6}, "details": {"elastic constant C₁₁": "with a, b and c as the axes of 7.45, 4.36 and 7.29 Å", "elastic constant C₁₂": "with a, b and c as the axes of 7.45, 4.36 and 7.29 Å", "elastic constant C₁₃": "with a, b and c as the axes of 7.45, 4.36 and 7.29 Å", "elastic constant C₃₃": "with a, b and c as the axes of 7.45, 4.36 and 7.29 Å", "elastic constant C₄₄": "with a, b and c as the axes of 7.45, 4.36 and 7.29 Å", "elastic constant C₆₆": "with a, b and c as the axes of 7.45, 4.36 and 7.29 Å"}}, {"method": "vdW-DF3-opt2, Hill's mean", "program": "VASP 6.6.1", "structure_from": "vdW-DF3-opt2", "calculation": "small strains", "values": {"bulk modulus": 107}}, {"method": "vdW-DF3-opt2, Reuss's bound, as under hydrostatic pressure", "program": "VASP 6.6.1", "structure_from": "vdW-DF3-opt2", "calculation": "small strains", "values": {"bulk modulus": 90.0}}], "meta-GGAs": [{"method": "MS2", "program": "VASP 6.6.1", "structure_from": "MS2", "calculation": "small strains", "values": {"isotropic shear modulus": 45.2, "isotropic Young's modulus": 121, "isotropic Poisson's ratio": 0.336, "elastic constant C₁₁": 113, "elastic constant C₁₂": 80.7, "elastic constant C₁₃": 104, "elastic constant C₃₃": 230, "elastic constant C₄₄": 57.7, "elastic constant C₆₆": 47.9}, "details": {"elastic constant C₁₁": "with a, b and c as the axes of 7.06, 4.33 and 7.41 Å", "elastic constant C₁₂": "with a, b and c as the axes of 7.06, 4.33 and 7.41 Å", "elastic constant C₁₃": "with a, b and c as the axes of 7.06, 4.33 and 7.41 Å", "elastic constant C₃₃": "with a, b and c as the axes of 7.06, 4.33 and 7.41 Å", "elastic constant C₄₄": "with a, b and c as the axes of 7.06, 4.33 and 7.41 Å", "elastic constant C₆₆": "with a, b and c as the axes of 7.06, 4.33 and 7.41 Å"}}, {"method": "MS2, Hill's mean", "program": "VASP 6.6.1", "structure_from": "MS2", "calculation": "small strains", "values": {"bulk modulus": 122}}, {"method": "MS2, Reuss's bound, as under hydrostatic pressure", "program": "VASP 6.6.1", "structure_from": "MS2", "calculation": "small strains", "values": {"bulk modulus": 107}}, {"method": "OFR2", "program": "VASP 6.6.1", "structure_from": "OFR2", "calculation": "small strains", "values": {"isotropic shear modulus": 33.7, "isotropic Young's modulus": 92.0, "isotropic Poisson's ratio": 0.366, "elastic constant C₁₁": 120, "elastic constant C₁₂": 62.9, "elastic constant C₁₃": 91.3, "elastic constant C₃₃": 224, "elastic constant C₄₄": 30.4, "elastic constant C₆₆": 39.7}, "details": {"elastic constant C₁₁": "with a, b and c as the axes of 7.55, 4.38 and 7.15 Å", "elastic constant C₁₂": "with a, b and c as the axes of 7.55, 4.38 and 7.15 Å", "elastic constant C₁₃": "with a, b and c as the axes of 7.55, 4.38 and 7.15 Å", "elastic constant C₃₃": "with a, b and c as the axes of 7.55, 4.38 and 7.15 Å", "elastic constant C₄₄": "with a, b and c as the axes of 7.55, 4.38 and 7.15 Å", "elastic constant C₆₆": "with a, b and c as the axes of 7.55, 4.38 and 7.15 Å"}}, {"method": "OFR2, Hill's mean", "program": "VASP 6.6.1", "structure_from": "OFR2", "calculation": "small strains", "values": {"bulk modulus": 114}}, {"method": "OFR2, Reuss's bound, as under hydrostatic pressure", "program": "VASP 6.6.1", "structure_from": "OFR2", "calculation": "small strains", "values": {"bulk modulus": 99.8}}, {"method": "revTPSS", "program": "VASP 6.6.1", "structure_from": "revTPSS", "calculation": "small strains", "values": {"isotropic shear modulus": 46.1, "isotropic Young's modulus": 122, "isotropic Poisson's ratio": 0.329, "elastic constant C₁₁": 109, "elastic constant C₁₂": 77.9, "elastic constant C₁₃": 101, "elastic constant C₃₃": 231, "elastic constant C₄₄": 56.9, "elastic constant C₆₆": 50.4}, "details": {"elastic constant C₁₁": "with a, b and c as the axes of 7.07, 4.34 and 7.42 Å", "elastic constant C₁₂": "with a, b and c as the axes of 7.07, 4.34 and 7.42 Å", "elastic constant C₁₃": "with a, b and c as the axes of 7.07, 4.34 and 7.42 Å", "elastic constant C₃₃": "with a, b and c as the axes of 7.07, 4.34 and 7.42 Å", "elastic constant C₄₄": "with a, b and c as the axes of 7.07, 4.34 and 7.42 Å", "elastic constant C₆₆": "with a, b and c as the axes of 7.07, 4.34 and 7.42 Å"}}, {"method": "revTPSS, Hill's mean", "program": "VASP 6.6.1", "structure_from": "revTPSS", "calculation": "small strains", "values": {"bulk modulus": 119}}, {"method": "revTPSS, Reuss's bound, as under hydrostatic pressure", "program": "VASP 6.6.1", "structure_from": "revTPSS", "calculation": "small strains", "values": {"bulk modulus": 103}}, {"method": "r²SCAN", "program": "our DFT code", "structure_from": "r²SCAN", "calculation": "small strains", "magnetic_order_of_its_ground_state": "antiferromagnetic", "values": {"isotropic shear modulus": 31.9, "isotropic Young's modulus": 86.8, "isotropic Poisson's ratio": 0.362, "elastic constant C₁₁": 113, "elastic constant C₁₂": 55.1, "elastic constant C₁₃": 72.7, "elastic constant C₃₃": 210, "elastic constant C₄₄": 28.3, "elastic constant C₆₆": 38.1}, "details": {"elastic constant C₁₁": "with a, b and c as the axes of 7.69, 4.43 and 7.14 Å", "elastic constant C₁₂": "with a, b and c as the axes of 7.69, 4.43 and 7.14 Å", "elastic constant C₁₃": "with a, b and c as the axes of 7.69, 4.43 and 7.14 Å", "elastic constant C₃₃": "with a, b and c as the axes of 7.69, 4.43 and 7.14 Å", "elastic constant C₄₄": "with a, b and c as the axes of 7.69, 4.43 and 7.14 Å", "elastic constant C₆₆": "with a, b and c as the axes of 7.69, 4.43 and 7.14 Å"}, "vCPU_hours": 40, "longest_run": "Our DFT code, r²SCAN relaxation in a fixed cell for the elastic constants (24 atoms, 6×6×6 k-mesh, spin-polarised, 5 steps): 36 min on 16 vCPUs (Intel Xeon)", "time_is_shared_with": ["r²SCAN, Hill's mean", "r²SCAN, Reuss's bound, as under hydrostatic pressure"]}, {"method": "r²SCAN", "program": "VASP 6.6.1", "structure_from": "r²SCAN", "calculation": "small strains", "values": {"isotropic shear modulus": 34.0, "isotropic Young's modulus": 92.6, "isotropic Poisson's ratio": 0.36, "elastic constant C₁₁": 127, "elastic constant C₁₂": 55.6, "elastic constant C₁₃": 87.9, "elastic constant C₃₃": 219, "elastic constant C₄₄": 32.8, "elastic constant C₆₆": 38.5}, "details": {"elastic constant C₁₁": "with a, b and c as the axes of 7.66, 4.43 and 7.14 Å", "elastic constant C₁₂": "with a, b and c as the axes of 7.66, 4.43 and 7.14 Å", "elastic constant C₁₃": "with a, b and c as the axes of 7.66, 4.43 and 7.14 Å", "elastic constant C₃₃": "with a, b and c as the axes of 7.66, 4.43 and 7.14 Å", "elastic constant C₄₄": "with a, b and c as the axes of 7.66, 4.43 and 7.14 Å", "elastic constant C₆₆": "with a, b and c as the axes of 7.66, 4.43 and 7.14 Å"}}, {"method": "r²SCAN+D3", "program": "our DFT code", "structure_from": "r²SCAN+D3", "calculation": "small strains", "magnetic_order_of_its_ground_state": "antiferromagnetic", "values": {"isotropic shear modulus": 34.9, "isotropic Young's modulus": 94.4, "isotropic Poisson's ratio": 0.354, "elastic constant C₁₁": 109, "elastic constant C₁₂": 56.6, "elastic constant C₁₃": 80.5, "elastic constant C₃₃": 221, "elastic constant C₄₄": 32.5, "elastic constant C₆₆": 42.0}, "details": {"elastic constant C₁₁": "with a, b and c as the axes of 7.57, 4.40 and 7.14 Å", "elastic constant C₁₂": "with a, b and c as the axes of 7.57, 4.40 and 7.14 Å", "elastic constant C₁₃": "with a, b and c as the axes of 7.57, 4.40 and 7.14 Å", "elastic constant C₃₃": "with a, b and c as the axes of 7.57, 4.40 and 7.14 Å", "elastic constant C₄₄": "with a, b and c as the axes of 7.57, 4.40 and 7.14 Å", "elastic constant C₆₆": "with a, b and c as the axes of 7.57, 4.40 and 7.14 Å"}, "vCPU_hours": 39, "longest_run": "Our DFT code, r²SCAN+D3 relaxation in a fixed cell for the elastic constants (24 atoms, 6×6×6 k-mesh, spin-polarised, 6 steps): 43 min on 16 vCPUs (Intel Xeon)", "time_is_shared_with": ["r²SCAN+D3, Hill's mean", "r²SCAN+D3, Reuss's bound, as under hydrostatic pressure"]}, {"method": "r²SCAN+D3, Hill's mean", "program": "our DFT code", "structure_from": "r²SCAN+D3", "calculation": "small strains", "magnetic_order_of_its_ground_state": "antiferromagnetic", "values": {"bulk modulus": 108}, "vCPU_hours": 39, "longest_run": "Our DFT code, r²SCAN+D3 relaxation in a fixed cell for the elastic constants (24 atoms, 6×6×6 k-mesh, spin-polarised, 6 steps): 43 min on 16 vCPUs (Intel Xeon)", "time_is_shared_with": ["r²SCAN+D3, Reuss's bound, as under hydrostatic pressure", "r²SCAN+D3"]}, {"method": "r²SCAN+D3, Reuss's bound, as under hydrostatic pressure", "program": "our DFT code", "structure_from": "r²SCAN+D3", "calculation": "small strains", "magnetic_order_of_its_ground_state": "antiferromagnetic", "values": {"bulk modulus": 92.7}, "vCPU_hours": 39, "longest_run": "Our DFT code, r²SCAN+D3 relaxation in a fixed cell for the elastic constants (24 atoms, 6×6×6 k-mesh, spin-polarised, 6 steps): 43 min on 16 vCPUs (Intel Xeon)", "time_is_shared_with": ["r²SCAN+D3, Hill's mean", "r²SCAN+D3"]}, {"method": "r²SCAN+D4", "program": "our DFT code", "structure_from": "r²SCAN+D4", "calculation": "small strains", "magnetic_order_of_its_ground_state": "antiferromagnetic", "values": {"isotropic shear modulus": 33.6, "isotropic Young's modulus": 91.2, "isotropic Poisson's ratio": 0.358, "elastic constant C₁₁": 112, "elastic constant C₁₂": 56.6, "elastic constant C₁₃": 77.3, "elastic constant C₃₃": 216, "elastic constant C₄₄": 30.5, "elastic constant C₆₆": 40.4}, "details": {"elastic constant C₁₁": "with a, b and c as the axes of 7.62, 4.41 and 7.14 Å", "elastic constant C₁₂": "with a, b and c as the axes of 7.62, 4.41 and 7.14 Å", "elastic constant C₁₃": "with a, b and c as the axes of 7.62, 4.41 and 7.14 Å", "elastic constant C₃₃": "with a, b and c as the axes of 7.62, 4.41 and 7.14 Å", "elastic constant C₄₄": "with a, b and c as the axes of 7.62, 4.41 and 7.14 Å", "elastic constant C₆₆": "with a, b and c as the axes of 7.62, 4.41 and 7.14 Å"}, "vCPU_hours": 42, "longest_run": "Our DFT code, r²SCAN+D4 relaxation in a fixed cell for the elastic constants (24 atoms, 6×6×6 k-mesh, spin-polarised, 6 steps): 38 min on 16 vCPUs (Intel Xeon)", "time_is_shared_with": ["r²SCAN+D4, Hill's mean", "r²SCAN+D4, Reuss's bound, as under hydrostatic pressure"]}, {"method": "r²SCAN+D4, Hill's mean", "program": "our DFT code", "structure_from": "r²SCAN+D4", "calculation": "small strains", "magnetic_order_of_its_ground_state": "antiferromagnetic", "values": {"bulk modulus": 107}, "vCPU_hours": 42, "longest_run": "Our DFT code, r²SCAN+D4 relaxation in a fixed cell for the elastic constants (24 atoms, 6×6×6 k-mesh, spin-polarised, 6 steps): 38 min on 16 vCPUs (Intel Xeon)", "time_is_shared_with": ["r²SCAN+D4, Reuss's bound, as under hydrostatic pressure", "r²SCAN+D4"]}, {"method": "r²SCAN+D4, Reuss's bound, as under hydrostatic pressure", "program": "our DFT code", "structure_from": "r²SCAN+D4", "calculation": "small strains", "magnetic_order_of_its_ground_state": "antiferromagnetic", "values": {"bulk modulus": 93.9}, "vCPU_hours": 42, "longest_run": "Our DFT code, r²SCAN+D4 relaxation in a fixed cell for the elastic constants (24 atoms, 6×6×6 k-mesh, spin-polarised, 6 steps): 38 min on 16 vCPUs (Intel Xeon)", "time_is_shared_with": ["r²SCAN+D4, Hill's mean", "r²SCAN+D4"]}, {"method": "r²SCAN+rVV10", "program": "our DFT code", "structure_from": "r²SCAN+rVV10", "calculation": "small strains", "magnetic_order_of_its_ground_state": "antiferromagnetic", "values": {"isotropic shear modulus": 34.6, "isotropic Young's modulus": 93.8, "isotropic Poisson's ratio": 0.355, "elastic constant C₁₁": 110, "elastic constant C₁₂": 57.0, "elastic constant C₁₃": 80.5, "elastic constant C₃₃": 219, "elastic constant C₄₄": 32.1, "elastic constant C₆₆": 41.6}, "details": {"elastic constant C₁₁": "with a, b and c as the axes of 7.59, 4.40 and 7.15 Å", "elastic constant C₁₂": "with a, b and c as the axes of 7.59, 4.40 and 7.15 Å", "elastic constant C₁₃": "with a, b and c as the axes of 7.59, 4.40 and 7.15 Å", "elastic constant C₃₃": "with a, b and c as the axes of 7.59, 4.40 and 7.15 Å", "elastic constant C₄₄": "with a, b and c as the axes of 7.59, 4.40 and 7.15 Å", "elastic constant C₆₆": "with a, b and c as the axes of 7.59, 4.40 and 7.15 Å"}, "vCPU_hours": 35, "longest_run": "Our DFT code, r²SCAN+rVV10 relaxation in a fixed cell for the elastic constants (24 atoms, 6×6×6 k-mesh, spin-polarised, 5 steps): 24 min on 16 vCPUs (AMD EPYC)", "time_is_shared_with": ["r²SCAN+rVV10, Hill's mean", "r²SCAN+rVV10, Reuss's bound, as under hydrostatic pressure"]}, {"method": "r²SCAN+rVV10, Hill's mean", "program": "our DFT code", "structure_from": "r²SCAN+rVV10", "calculation": "small strains", "magnetic_order_of_its_ground_state": "antiferromagnetic", "values": {"bulk modulus": 108}, "vCPU_hours": 35, "longest_run": "Our DFT code, r²SCAN+rVV10 relaxation in a fixed cell for the elastic constants (24 atoms, 6×6×6 k-mesh, spin-polarised, 5 steps): 24 min on 16 vCPUs (AMD EPYC)", "time_is_shared_with": ["r²SCAN+rVV10, Reuss's bound, as under hydrostatic pressure", "r²SCAN+rVV10"]}, {"method": "r²SCAN+rVV10, Reuss's bound, as under hydrostatic pressure", "program": "our DFT code", "structure_from": "r²SCAN+rVV10", "calculation": "small strains", "magnetic_order_of_its_ground_state": "antiferromagnetic", "values": {"bulk modulus": 93.2}, "vCPU_hours": 35, "longest_run": "Our DFT code, r²SCAN+rVV10 relaxation in a fixed cell for the elastic constants (24 atoms, 6×6×6 k-mesh, spin-polarised, 5 steps): 24 min on 16 vCPUs (AMD EPYC)", "time_is_shared_with": ["r²SCAN+rVV10, Hill's mean", "r²SCAN+rVV10"]}, {"method": "r²SCAN, Hill's mean", "program": "our DFT code", "structure_from": "r²SCAN", "calculation": "small strains", "magnetic_order_of_its_ground_state": "antiferromagnetic", "values": {"bulk modulus": 105}, "vCPU_hours": 40, "longest_run": "Our DFT code, r²SCAN relaxation in a fixed cell for the elastic constants (24 atoms, 6×6×6 k-mesh, spin-polarised, 5 steps): 36 min on 16 vCPUs (Intel Xeon)", "time_is_shared_with": ["r²SCAN, Reuss's bound, as under hydrostatic pressure", "r²SCAN"]}, {"method": "r²SCAN, Hill's mean", "program": "VASP 6.6.1", "structure_from": "r²SCAN", "calculation": "small strains", "values": {"bulk modulus": 110}}, {"method": "r²SCAN, Reuss's bound at 300 K", "program": "Our DFT code; the learned potential PET-OMat", "structure_from": "r²SCAN", "calculation": "quasi-harmonic phonons", "magnetic_order_of_its_ground_state": "antiferromagnetic", "notes": ["Learned potentials only chose its wavevectors and screened its stability."], "values": {"bulk modulus": 80.1}, "details": {"bulk modulus": "and 86.2 at 0 K without vibrations"}, "vCPU_hours": 2337, "longest_run": "Our DFT code, r²SCAN single point (48 atoms, 32 k-points, spin-polarised): 2.5 h on 16 vCPUs (Intel Xeon)"}, {"method": "r²SCAN, Reuss's bound, as under hydrostatic pressure", "program": "our DFT code", "structure_from": "r²SCAN", "calculation": "small strains", "magnetic_order_of_its_ground_state": "antiferromagnetic", "values": {"bulk modulus": 93.6}, "vCPU_hours": 40, "longest_run": "Our DFT code, r²SCAN relaxation in a fixed cell for the elastic constants (24 atoms, 6×6×6 k-mesh, spin-polarised, 5 steps): 36 min on 16 vCPUs (Intel Xeon)", "time_is_shared_with": ["r²SCAN, Hill's mean", "r²SCAN"]}, {"method": "r²SCAN, Reuss's bound, as under hydrostatic pressure", "program": "VASP 6.6.1", "structure_from": "r²SCAN", "calculation": "small strains", "values": {"bulk modulus": 97.9}}, {"method": "SCAN", "program": "VASP 6.6.1", "structure_from": "SCAN", "calculation": "small strains", "values": {"isotropic shear modulus": 36.7, "isotropic Young's modulus": 99.6, "isotropic Poisson's ratio": 0.358, "elastic constant C₁₁": 126, "elastic constant C₁₂": 63.7, "elastic constant C₁₃": 89.2, "elastic constant C₃₃": 228, "elastic constant C₄₄": 36.9, "elastic constant C₆₆": 42.1}, "details": {"elastic constant C₁₁": "with a, b and c as the axes of 7.59, 4.37 and 7.16 Å", "elastic constant C₁₂": "with a, b and c as the axes of 7.59, 4.37 and 7.16 Å", "elastic constant C₁₃": "with a, b and c as the axes of 7.59, 4.37 and 7.16 Å", "elastic constant C₃₃": "with a, b and c as the axes of 7.59, 4.37 and 7.16 Å", "elastic constant C₄₄": "with a, b and c as the axes of 7.59, 4.37 and 7.16 Å", "elastic constant C₆₆": "with a, b and c as the axes of 7.59, 4.37 and 7.16 Å"}}, {"method": "SCAN, Hill's mean", "program": "VASP 6.6.1", "structure_from": "SCAN", "calculation": "small strains", "values": {"bulk modulus": 117}}, {"method": "SCAN, Reuss's bound, as under hydrostatic pressure", "program": "VASP 6.6.1", "structure_from": "SCAN", "calculation": "small strains", "values": {"bulk modulus": 104}}]}, "without_a_value": [{"methods": ["AFQMC on the volume, on r²SCAN in our DFT code"], "why": "Our set-up doesn't run it: As it's set up here, AFQMC walks closed shells at one k-point, so it takes only an insulator without moments, and this crystal isn't one."}, {"methods": ["small strains, on BEEF-vdW in VASP", "small strains, on LAK in VASP"], "why": "Our set-up doesn't run it: It has no ground state to start from. The electrons settled in another state when the bands were calculated."}, {"methods": ["small strains, on vdW-DF2 in VASP", "small strains, on rVV10 in VASP"], "why": "It ran, and gave no value of this that we count. Its report says: Stiffness: no result. A strained cell's calculation didn't finish."}, {"methods": ["small strains in HSE06, on HSE06 in our DFT code"], "why": "It ran, and gave no value of this that we count. Its report says: There are no elastic constants in HSE06. It has moments and next to no gap there, and r²SCAN doesn't end in one state on the two k-meshes, so it can't correct for the coarse one."}, {"methods": ["small strains in HSE06, on HSE06+D3 in our DFT code"], "why": "It ran, and gave no value of this that we count. Its report says: There are no elastic constants in HSE06+D3. The strained cells are first relaxed in r²SCAN+rVV10, from HSE06+D3's structure. There a strain of about 2% moves atoms by up to 0.35 Å, too far for the stresses to be taken as linear in it, and one cell gains 3 meV per atom by that. So in that functional, and at that lattice, the crystal is very soft along that motion, or unstable."}, {"methods": ["small strains in a hybrid, on HSEsol in our DFT code", "small strains in a hybrid, on B3LYP in our DFT code", "small strains in a hybrid, on r²SCANh in our DFT code"], "why": "It gave no result. The electrons did not reach self-consistency."}, {"methods": ["small strains in a hybrid, on PBE0 in our DFT code"], "why": "It ran, and gave no value of this that we count. Its report says: There are no elastic constants in PBE0. A strained cell's energy doesn't fit a stress that is linear in the strain, as happens near an instability. That was in r²SCAN at PBE0's lattice, where the cells are first relaxed, so none was run in PBE0."}, {"methods": ["small strains in a hybrid, on r²SCAN0 in our DFT code"], "why": "It wasn't run, since the ground state that it starts from stopped without a result."}, {"methods": ["quasi-harmonic phonons (functional: PBEsol), on r²SCAN in our DFT code"], "why": "It ran, and gave no value of this that we count. Its report says: The bulk modulus, 58.5 GPa in the static crystal, changes far more steeply with that than a crystal's usually does. So it isn't given when warm, and the coefficients, which are divided by it, are less sure."}, {"methods": ["quasi-harmonic phonons in a learned potential (potential: PET-MAD), on r²SCAN in our DFT code"]}, {"methods": ["quasi-harmonic phonons in a learned potential (potential: PET-OMAD), on r²SCAN in our DFT code"]}, {"methods": ["quasi-harmonic phonons in a learned potential (potential: PET-OMat), on r²SCAN in our DFT code"], "why": "It ran, and gave no value of this that we count. Its report says: The bulk modulus, 91.8 GPa in the static crystal, changes far more steeply with that than a crystal's usually does. So the 75.3 GPa that it comes to when warm isn't counted as a result, and the coefficients, which are divided by it, are less sure."}, {"methods": ["the RPA on the bulk modulus, on r²SCAN in our DFT code"], "why": "Our set-up doesn't run it: As it's set up here, it takes no magnet with little or no gap. In our tests two programs' moduli differed by 10% for Ni and for FePt, and by 20% for Fe. That goes by its ground state in r²SCAN, and not by the real crystal."}]}